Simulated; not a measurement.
{"formula": "LaCrN3", "space_group": "C2/c", "property": "relaxed structure and formation energy", "method": {"name": "r²SCAN", "program": "dft", "known_error": "On compounds other than oxides and halides in our tests, it missed measured formation enthalpies by 0.06 eV per atom and volumes by 1.6% on average. Its competing phases and elements may have used any of our builds. Put on one zero, their energies agreed within 0.13 meV per atom in nine of ten, but about one magnetic run in fifty ended in another state."}, "notes": ["A learned potential took the relaxation's first steps, and DFT finished it. No distortion of lower symmetry was looked for, except any that an order of spins or orbitals brings, so the crystal may be unstable against one.", "The hull is built from a list of measured and predicted phases of these elements, in the same method. Most of those were relaxed by a learned potential and then loosely by DFT, which in a few left the potential's cell as it was.", "In our tests the cohesive energies of 22 transition metals missed by 0.4 eV per atom on average, and a compound carries its elements' errors in proportion.", "A label such as La1 counts that element's sites, in the structure's order.", "The relaxed crystal is itself among the listed phases, one from the Materials Project.", "The gap in r²SCAN is typically 20 to 30% too narrow, by our tests."], "structure": {"cell": {"a": 10.166, "b": 10.211, "c": 5.954, "beta": 106.12}, "sites": [["La", "4e", 0, 0.0974, 0.25], ["La", "4e", 0, 0.6638, 0.25], ["Cr", "8f", 0.214, 0.4132, 0.2583], ["N", "8f", 0.1168, 0.1141, 0.6626], ["N", "8f", 0.1335, 0.2777, 0.1596], ["N", "8f", 0.1618, 0.478, 0.5122]], "relaxed_in": "r²SCAN", "before_relaxation": {"source": "a calculated one from the Materials Project", "space_group": "C2/c", "cell": {"a": 10.179, "b": 10.202, "c": 5.958, "beta": 106.13}, "sites": [["La", "4e", 0, 0.0973, 0.25], ["La", "4e", 0, 0.6643, 0.25], ["Cr", "8f", 0.2138, 0.4132, 0.258], ["N", "8f", 0.1164, 0.1139, 0.6624], ["N", "8f", 0.1331, 0.2769, 0.1585], ["N", "8f", 0.1614, 0.4778, 0.5113]]}}, "values": {"formation_energy_eV_per_atom": -0.968, "energy_above_hull_meV_per_atom": 156, "cohesive_energy_eV_per_atom": 5.32, "band_gap_eV": 1.67, "gap_is_direct": false, "least_direct_gap_eV": 1.69, "density_g_per_cm3": 5.21, "volume_Å3_per_atom": 14.84, "magnetic_order": "none", "dimensions_of_bonding": 3, "is_polar": false, "nearest_neighbours_Å": {"Cr–N": 1.63, "La–N": 2.42}, "neighbours": {"La1": "6 N (2 at 2.42, 2 at 2.43 and 2 at 2.59 Å), 4 Cr (2 at 3.47 and 2 at 3.51 Å) and 4 La (2 at 3.58 and 2 at 3.85 Å) [LaN₆ octahedron, angles 67 to 106°; 2 more N at 3.42 Å]", "La2": "8 N at 2.51 to 2.85 Å, 4 Cr (2 at 3.29 and 2 at 3.35 Å) and 2 La at 3.85 Å", "Cr": "4 N at 1.63 to 1.86 Å, 4 La at 3.29 to 3.51 Å and 2 Cr at 3.46 Å [CrN₄ tetrahedron, uneven bonds, angles 103 to 112°]", "N1": "1 Cr at 1.68 Å and 3 La (1 at 2.42, 1 at 2.59 and 1 at 2.68 Å)", "N2": "1 Cr at 1.63 Å and 2 La at 2.43 and 2.51 Å", "N3": "2 Cr at 1.80 and 1.86 Å (143° apart) and 2 La at 2.70 and 2.85 Å"}, "lowest_mixture_of_other_formulas": [{"formula": "La2CrN4", "space_group": "Pnma", "share_of_atoms": 0.7, "formation_energy_eV_per_atom": -1.357, "structure_is_from": "Alexandria"}, {"formula": "CrN", "space_group": "Fm-3m", "share_of_atoms": 0.2, "formation_energy_eV_per_atom": -0.862, "structure_is_from": "the Materials Project"}, {"formula": "N2", "space_group": "Pa-3", "share_of_atoms": 0.1, "formation_energy_eV_per_atom": -0.016, "structure_is_from": "the Materials Project"}], "energy_above_that_mixture_meV_per_atom": 156}, "notes_on_the_results": {"notes": ["Through its 6 N, La1 shares edges with 5 La, and corners with 6 Cr. Through its 8 N, La2 shares edges with 5 La and 4 Cr, and corners with 4 Cr. Through its 4 N, Cr shares edges with 2 La, and corners with 5 La and 2 Cr (Cr–N–Cr 143°).", "The formation energy is relative to double hcp La, antiferromagnetic bcc Cr and N₂ molecules.", "Learned potentials relaxed some other structures of this formula and put them higher, and DFT didn't calculate them. The nearest are in space groups R3m and C2/m, and are estimated to lie about 100 and 110 meV per atom higher.", "No moments survive from a start with parallel spins.", "The band gap is indirect, from a point near k = (0.91, 0, −0.14) to a point near k = (0.13, 0.45, 0.05). The least direct gap lies at a point near k = (0.67, 0, −0.08). Here k is in the reciprocal axes of the conventional cell."]}, "run_times": {"relaxation_and_ground_state": ["r²SCAN single point (20 atoms, 36 k-points, spin-polarised): 23 s on 4 vCPUs (AMD EPYC).", "r²SCAN single point (20 atoms, 120 k-points): 10 s on 16 vCPUs (AMD EPYC).", "r²SCAN relaxation (20 atoms, 36 k-points, 6 steps): 9 s on 16 vCPUs (AMD EPYC).", "r²SCAN single point with band energies, 2 runs (20 atoms, 36 k-points): 14 s (bands at 62 k-points) and 20 s (bands at 92 k-points) on 16 vCPUs (AMD EPYC).", "r²SCAN single point with band energies, 3 runs (20 atoms, 36 k-points, bands at 17 k-points): 16 to 24 s each on 4 vCPUs (AMD EPYC), summing to 57 s.", "Together these used 19 vCPU-minutes."]}}